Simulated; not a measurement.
{"formula": "Na2Li2B2O5", "space_group": "Cmcm", "property": "dielectric response", "method": {"name": "r²SCAN perturbation theory, at 0 K", "program": "dft", "known_error": "In our tests against measurements, in r²SCAN, electronic permittivities of main-group and closed-shell compounds were typically 4% too high (65 crystals), and static ones under 20 were 4% off (85, mostly measured at room temperature)."}, "notes": ["The indices and the reflectance, at normal incidence, hold well below the gap and above the vibrations, and the polarisability is by Clausius and Mossotti's relation. A single permittivity is a mean over directions, and the single index and the reflectance follow from the mean electronic permittivity. The principal indices are listed lowest first, and the birefringence is their spread.", "Tensors have x along a and y in the plane of a and b, and a Born tensor is that of the atom at its site's listed position, with a row for each direction of the field. An element's sites are numbered in the structure's order.", "The listed frequencies are harmonic, at Γ and transverse, with each degenerate set given once. Stability away from Γ wasn't calculated.", "The remaining notes are on the crystal's structure and ground state.", "The gap in r²SCAN is typically 20 to 30% too narrow, by our tests."], "structure": {"cell": {"a": 3.275, "b": 9.978, "c": 13.365}, "sites": [["Na", "4a", 0, 0, 0], ["Na", "4c", 0, 0.1235, 0.25], ["Li", "8f", 0, 0.2899, 0.5688], ["B", "8f", 0, 0.4105, 0.1523], ["O", "4c", 0, 0.3552, 0.25], ["O", "8f", 0, 0.3179, 0.0764], ["O", "8f", 0, 0.4561, 0.6355]], "relaxed_in": "r²SCAN", "starting_structure": "a measured one from the Crystallography Open Database"}, "values": {"static_permittivity": 6.37, "electronic_permittivity": 2.44, "ionic_permittivity": 3.93, "refractive_index": 1.56, "principal_refractive_indices": [1.498, 1.59, 1.592], "birefringence": 0.094, "reflectance_below_the_gap": 0.048, "electronic_polarisability_Å3_per_formula_unit": 8.44, "static_permittivity_tensor": [[5.41, 0, 0], [0, 6.66, 0], [0, 0, 7.04]], "electronic_permittivity_tensor": [[2.24, 0, 0], [0, 2.53, 0], [0, 0, 2.54]], "born_charges_e": [{"site": "Na1", "mean": 1.05, "tensor": [[1.1, 0, 0], [0, 0.96, -0.12], [0, -0.08, 1.1]]}, {"site": "Na2", "mean": 1.03, "tensor": [[1.01, 0, 0], [0, 1.12, 0], [0, 0, 0.97]]}, {"site": "Li", "mean": 1.04, "tensor": [[0.96, 0, 0], [0, 1.13, 0.03], [0, -0.04, 1.03]]}, {"site": "B", "mean": 1.92, "tensor": [[0.63, 0, 0], [0, 2.42, 0.18], [0, -0.1, 2.71]]}, {"site": "O1", "mean": -1.58, "tensor": [[-0.65, 0, 0], [0, -1.22, 0], [0, 0, -2.87]]}, {"site": "O2", "mean": -1.65, "tensor": [[-1.22, 0, 0], [0, -1.8, -0.51], [0, -0.49, -1.94]]}, {"site": "O3", "mean": -1.56, "tensor": [[-1.1, 0, 0], [0, -2.18, -0.25], [0, -0.24, -1.4]]}], "infrared_active_frequencies_cm-1": [44, 90, 140, 148, 150, 166, 210, 224, 229, 230, 231, 297, 361, 407, 436, 470, 522, 565, 571, 620, 682, 729, 827, 1005, 1189, 1293, 1350, 1384], "permittivity_that_each_adds": [0.05, 0.31, 0.04, 0.56, 0.02, 0.18, 0.02, 0.01, 0.32, 0.4, 0.44, 0.02, 0.0, 0.38, 0.28, 0.1, 0.28, 0.01, 0.01, 0.04, 0.02, 0.07, 0.0, 0.03, 0.21, 0.0, 0.0, 0.15], "other_optical_frequencies_cm-1": [44, 70, 95, 100, 118, 145, 160, 193, 201, 220, 222, 223, 232, 276, 278, 420, 425, 435, 451, 456, 457, 471, 527, 566, 641, 680, 726, 727, 728, 833, 1016, 1293, 1338, 1358, 1381], "highest_polar_longitudinal_frequency_cm-1": 1508}, "ground_state": {"method": "r²SCAN", "program": "dft", "energy_above_hull_meV_per_atom": 0, "magnetic_order": "none"}, "notes_on_the_results": {"notes": ["Of the 3.93 that the ions add to the mean permittivity, 0.56 comes from the vibration at 148 cm⁻¹ (kinetic energy 88% Na), 0.44 from that at 231 cm⁻¹ (54% Na and 43% O) and 0.40 from that at 230 cm⁻¹ (62% Na and 28% O). The lowest vibration that adds 0.1 or more is at 90 cm⁻¹ (49% O and 34% Na), and adds 0.31. The polar vibrations' mean frequency, weighted by what each adds and taken over inverse squares, is 196 cm⁻¹. That leaves out those under 90 cm⁻¹, which together add only 0.05.", "The lowest optical vibration's kinetic energy is 93% O, and the highest one's 74% B and 25% O.", "The structure's symmetry forbids piezoelectricity."]}, "run_times": {"this_property": ["r²SCAN DFPT Γ-point phonons, permittivity and Born charges with their ground state (22 atoms, 48 k-points, further k-points of its own for the field's response): 30 s on 16 vCPUs (AMD EPYC)."]}}